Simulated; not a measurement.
{"formula": "AgCoSe2", "space_group": "P2_1/m", "property": "optical response and colour of a metal", "method": {"name": "r²SCAN", "program": "dft", "known_error": "In our tests on 21 metals, its reflectance near 633 nm missed the measured one by 4 percentage points in the median, but by 19 to 28 in copper, TiN and AuAl₂, and in an earlier test by 38 in VN."}, "notes": ["The spectrum is that of independent particles, without local fields or spin–orbit coupling. The free electrons' damping isn't calculated, but taken as 0.1 eV. The transitions between bands are smeared by 0.1 eV, and their lifetimes, which would smooth peaks and dips, are left out.", "A reflectance is a flat surface's at normal incidence, and the colour is that of its mirror reflection in daylight. They and ε are means over polarisations. The film is free-standing and has that mean ε, and the sunlight is AM1.5G. The sphere is far smaller than the wavelength, and a value for a range is a mean over photon energy. The dip is the lowest clear local minimum from 390 to 750 nm, and its place is only rough.", "r²SCAN puts the filled d bands of Ag too high, so any transitions from them begin too low, in a true metal by some tenths of an eV.", "The remaining notes are on the crystal's structure and ground state.", "r²SCAN puts Cu's and Ag's filled d levels too high, so such a compound's gap is typically 0.6 to 1.1 eV too narrow, and can close."], "caution": "Some of these results are doubtful; see the notes after them.", "values": {"unscreened_plasma_energy_of_free_electrons_eV": null, "polarisation_of_plasmon_and_onset": "none, as they are those of the mean ε", "lowest_plasmon_eV": null, "interband_onset_eV": 0.87, "reflectance_percent": {"450 nm": 37, "550 nm": 46, "633 nm": 44, "650 nm": 44}, "permittivity_at_633_nm": {"ε1": 12, "ε2": 15}, "dip_in_reflectance": {"wavelength_nm": 450, "reflectance_percent": 37}, "interband_ε2": {"0.5 eV": 0.01, "0.75 eV": 0.14, "1 eV": 4.2, "1.25 eV": 11, "1.5 eV": 12, "2 eV": 15, "3 eV": 9.9, "5 eV": 7.1}, "colour_CIELAB": {"L*": 73, "a*": -3, "b*": 7, "C*": 7}, "sunlight_absorbed_by_an_opaque_piece_percent": 58, "daylight_through_a_10_nm_film_percent": 28, "width_of_hyperbolic_range_eV": 0.0, "absorption_of_a_small_sphere_in_water_um2_per_um3": {"400 to 700 nm": 12, "700 to 1350 nm": 2.6}, "mean_interband_ε2_from_800_to_2500_nm": 5.4}, "structure": {"cell": {"a": 6.129, "b": 3.531, "c": 7.7, "beta": 105.29}, "sites": [["Ag", "2e", 0.2092, 0.25, 0.0014], ["Co", "2e", 0.7505, 0.25, 0.4968], ["Se", "2e", 0.1343, 0.25, 0.6649], ["Se", "2e", 0.3594, 0.25, 0.3377]], "relaxed_in": "r²SCAN", "starting_structure": "a calculated one from the Alexandria database"}, "ground_state": {"method": "r²SCAN", "program": "dft", "energy_above_hull_meV_per_atom": 14, "magnetic_order": "none"}, "notes_on_the_results": {"notes": ["In this method it is a semimetal, whose few free carriers depend on how the Fermi level is smeared. Their plasma energy comes out about 0.2 eV, which is too rough to count as a value, and the plasmon gets none either.", "Up to 8 eV, the mean ε₂ of the transitions between bands has local peaks of 18 at 2.2 eV and 12 at 3.8 eV. It first reaches 1 at 0.87 eV.", "At 633 nm, depending on the polarisation, the reflectance runs from 37 to 47%, a contrast of 10 points.", "The absorption of a small sphere of it in water has no strong, clear peak between 0.5 and 5 eV, but rises to 70 μm² per μm³ by 5 eV. The sphere's plasmon needs ε₁ near −3.5 and a small ε₂.", "From 5.41 eV to 6.87 eV, ε₁ is negative for one polarisation and positive for another, and that is the widest of several such stretches. But to count as hyperbolic it has to be larger in size than ε₂ in both, and no such range is 0.05 eV wide. Within that stretch it comes nearest at 5.75 eV, where ε is −2.5 + 6.0i perpendicular to the ab plane and 1.2 + 2.8i along a."]}, "run_times": {"this_property": ["r²SCAN single point with independent-particle optics (8 atoms, 200 k-points, 100-point k-mesh for the optics, 125 bands, k·p interpolation between the k-points): 2.1 min on 4 vCPUs (Intel Xeon)."]}}